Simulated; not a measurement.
{"formula": "BiGaCr2S6", "space_group": "P2_1/m", "property": "band gap and magnetic moments under pressure", "method": {"name": "r²SCAN, from cells of slightly less and more volume with the shape and atoms relaxed, at 0 K", "program": "dft", "known_error": "In our tests of r²SCAN on nine mostly stiff crystals without moments, the gap's dE/d ln V was on average 1.0 eV from the measured one and its dE/dP 7 meV per GPa, though a soft crystal's error per GPa can be many times that, and those tests say nothing of a magnet's slopes."}, "notes": ["The slopes leave out spin–orbit coupling, which can change them.", "The remaining notes are on the crystal's structure and ground state.", "With spin–orbit coupling a gap in r²SCAN is usually too narrow, so it needn't be nearer the real one than the gap without.", "r²SCAN can choose the wrong magnetic order, or give one to a crystal that really has none."], "caution": "The crystal's structure or ground state is in some doubt; see the notes after the results.", "structure": {"cell": {"a": 10.769, "b": 3.654, "c": 11.616, "beta": 115.67}, "sites": [["Bi", "2e", 0.0894, 0.25, 0.3681], ["Ga", "2e", 0.6587, 0.25, 0.9042], ["Cr", "2e", 0.244, 0.25, 0.764], ["Cr", "2e", 0.4569, 0.25, 0.3583], ["S", "2e", 0.0412, 0.25, 0.8035], ["S", "2e", 0.249, 0.25, 0.1498], ["S", "2e", 0.4499, 0.25, 0.7216], ["S", "2e", 0.6396, 0.25, 0.5684], ["S", "2e", 0.649, 0.25, 0.0928], ["S", "2e", 0.8549, 0.25, 0.3911]], "relaxed_in": "r²SCAN", "starting_structure": "a calculated one from the Open Quantum Materials Database"}, "values": {"gap_slope_with_pressure_meV_per_GPa": 24.2, "gap_slope_with_log_volume_eV": -1.21, "least_direct_gap_slope_with_log_volume_eV": -2.2, "log_moment_slope_with_log_volume": 0.24, "hydrostatic_bulk_modulus_GPa": 49.8}, "ground_state": {"method": "r²SCAN", "program": "dft", "energy_above_hull_meV_per_atom": 4, "band_gap_eV": 1.35, "band_gap_with_spin_orbit_eV": 1.22, "magnetic_order": "antiferromagnetic"}, "notes_on_the_results": {"notes": ["With 2% less and more volume (steps of 0.02 in ln V), and the shape and atoms relaxed, in the same magnetic order, the pressure changes by +1.06 and −0.94 GPa, which is a bulk modulus of 49.8 GPa. Each 1% of volume changes a by 0.45%, b by 0.20% and c by 0.34%, and the angles too.", "The r²SCAN gap changes by +22 meV when squeezed and by −27 meV when stretched, so dE/d ln V is −1.21 eV and dE/dP is 24.2 meV per GPa.", "The least direct gap changes by +41 meV when squeezed and by −47 meV when stretched, so its dE/d ln V is −2.20 eV and its dE/dP is 44.1 meV per GPa.", "The integral of the spin density's size, which is 0.70 μB per atom, changes by −0.48% when squeezed and by +0.48% when stretched, so d ln m/d ln V is 0.24.", "The remaining notes are on the crystal's structure and ground state.", "The ground state's band edges weren't searched for again with spin–orbit coupling, so its gap with that may be too wide.", "Without a U, the gap in r²SCAN of a compound with moments on an open d shell can be several times too narrow."]}, "run_times": {"this_property": ["r²SCAN relaxation in a fixed cell, 7 runs (40 atoms, 54 k-points, spin-polarised): from 58 s (1 step) to 3.4 min (6 steps) on 16 vCPUs (AMD EPYC), summing to 15 min.", "r²SCAN single point with band energies, 3 runs (40 atoms, 54 k-points, spin-polarised): from 40 s (bands at 25 k-points) to 71 s (bands at 38 k-points) on 16 vCPUs (AMD EPYC), summing to 2.7 min.", "Together these used 4.8 vCPU-hours."]}}